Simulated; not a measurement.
{"formula": "CaSn4Te5", "space_group": "Immm", "property": "Bader charges", "method": {"name": "r²SCAN+rVV10, with Bader's analysis of the density", "program": "our DFT code", "known_error": "In our tests on over 100 crystals, our DFT code's and VASP's mean charges of an element differed by 0.01 e in the median, and by about 0.3 e at most, in perchlorates, where our DFT code's match a calculation with all the electrons."}, "notes": ["Sites are numbered by element in the order of the structure's list, and are given only where an element's atoms differ by 0.05 e or more.", "A Bader charge is not an oxidation state: in a salt it's usually smaller, and in an alloy it also counts how the atoms share the space.", "Our own script averages the atoms' charges, and gives any maximum of the density on a bond between two like atoms of a non-metal or metalloid to those atoms.", "The values leave out spin–orbit coupling.", "The remaining notes are on the crystal's structure and ground state.", "The ground state's two gaps alone don't show whether spin–orbit coupling has inverted the bands.", "With spin–orbit coupling a gap in r²SCAN+rVV10 is usually too narrow, unless the bands are inverted, so it needn't be nearer the real one than the gap without."], "caution": "The crystal's structure or ground state is in some doubt; see the notes after the results.", "values": {"mean_charges_e": {"Ca": 1.45, "Sn": 0.71, "Te": -0.86}, "charges_of_unlike_sites_e": {"Te1": -0.95, "Te2": -0.97, "Te3": -0.7}, "mean_basin_volumes_Å3": {"Ca": 15.0, "Sn": 25.8, "Te": 40.3}}, "structure": {"cell": {"a": 4.485, "b": 6.333, "c": 22.481}, "sites": [["Ca", "2a", 0, 0, 0], ["Sn", "4i", 0, 0, 0.2009], ["Sn", "4i", 0, 0, 0.3999], ["Te", "2d", 0.5, 0, 0.5], ["Te", "4j", 0.5, 0, 0.1003], ["Te", "4j", 0.5, 0, 0.3005]], "relaxed_in": "r²SCAN+rVV10", "starting_structure": "a calculated one from the Alexandria database"}, "ground_state": {"method": "r²SCAN+rVV10", "program": "our DFT code", "energy_above_hull_meV_per_atom": 19, "magnetic_order": "none"}, "notes_on_the_results": {"notes": ["The remaining notes are on the crystal's structure and ground state.", "In r²SCAN+rVV10, a gap as narrow as this crystal's is often half the real one, or less."]}, "run_times": {"this_property": ["Our DFT code, r²SCAN+rVV10 single point with Bader charges (10 atoms, 120 k-points): 33 s on 4 vCPUs (AMD EPYC)."]}}